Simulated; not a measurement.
{"series": "Capture at the levels of Fe_Al in wurtzite AlN", "what_changes": "the charge", "about": "These values are gathered from the members' own records, and the series may have further members that aren't given here. A pair of members is compared in the methods that have both. The methods disagree on it if two put it in opposite orders, each by more than any stated margin, and it's otherwise too close to tell if one is within that margin. Signs are counted likewise. A percentage is null where the mean size is within the margin. Agreement between methods doesn't show that they're right.", "quantities": [{"quantity": "the level above the valence band, in eV", "methods_and_checks": ["DFT, in supercells of 120 to 224 sites, with the screened hybrid HSE06, r²SCAN with 1/ε∞ of exact exchange (DD-r²SCAN), the middle-range hybrid HISS and plain r²SCAN. Each has its own band edges and its own curves, along the line between the two charges' minima. A small v is a vacancy. HSE06's levels passed their lab check, missing 55 measured ones, mostly in Si, Ge and GaN, by 0.13 eV on average (10% of the gap), while HISS's and r²SCAN's failed it. HSE06's differences within a host missed by 0.14 eV, nearly their own mean size, its only three in oxides were about 0.4 eV too shallow, and no gate oxide or silicon nitride was checked."], "members": [{"member": "(+1/0)", "HSE06": 0.41, "DD-r²SCAN": 0.7, "HISS": 0.55, "r²SCAN": 0.35}, {"member": "(0/-1)", "HSE06": 3.35, "DD-r²SCAN": 3.94, "HISS": 3.51, "r²SCAN": 3.09}], "agreement": {"margin": 0.03, "all methods": {"on_each_member's_sign": {"agree": 2, "disagree": 0}, "on_each_pair's_order": {"agree": 1, "disagree": 0}}, "DD-r²SCAN against HSE06": {"on_each_member's_sign": {"agree": 2, "disagree": 0}, "on_each_pair's_order": {"agree": 1, "disagree": 0}, "mean_difference": 0.44, "mean_absolute_difference_as_percent_of_the_mean_size": 23.4, "mean_absolute_difference_in_changes_between_members_as_percent_of_their_mean_size": 10.2}, "HISS against HSE06": {"on_each_member's_sign": {"agree": 2, "disagree": 0}, "on_each_pair's_order": {"agree": 1, "disagree": 0}, "mean_difference": 0.15, "mean_absolute_difference_as_percent_of_the_mean_size": 8.0, "mean_absolute_difference_in_changes_between_members_as_percent_of_their_mean_size": 0.7}, "r²SCAN against HSE06": {"on_each_member's_sign": {"agree": 2, "disagree": 0}, "on_each_pair's_order": {"agree": 1, "disagree": 0}, "mean_difference": -0.16, "mean_absolute_difference_as_percent_of_the_mean_size": 8.5, "mean_absolute_difference_in_changes_between_members_as_percent_of_their_mean_size": 6.8}}}, {"quantity": "the mean of the two charges' relaxation energies, in eV", "methods_and_checks": ["DFT, in supercells of 120 to 224 sites, with the screened hybrid HSE06, r²SCAN with 1/ε∞ of exact exchange (DD-r²SCAN), the middle-range hybrid HISS and plain r²SCAN. Each has its own band edges and its own curves, along the line between the two charges' minima. A small v is a vacancy. These missed their lab check: 20 in HSE06, mostly in GaN, were too large by 0.17 eV on average (53% of their mean), as an offset and not a factor, though changes within a host were good to 28%."], "members": [{"member": "(+1/0)", "HSE06": 0.59, "DD-r²SCAN": 0.59, "HISS": 0.64, "r²SCAN": 0.57}, {"member": "(0/-1)", "HSE06": 0.69, "DD-r²SCAN": 0.73, "HISS": 0.76, "r²SCAN": 0.62}], "agreement": {"margin": 0.03, "all methods": {"on_each_member's_sign": {"agree": 2, "disagree": 0}, "on_each_pair's_order": {"agree": 1, "disagree": 0}}, "DD-r²SCAN against HSE06": {"on_each_member's_sign": {"agree": 2, "disagree": 0}, "on_each_pair's_order": {"agree": 1, "disagree": 0}, "mean_difference": 0.02, "mean_absolute_difference_as_percent_of_the_mean_size": 3.1, "mean_absolute_difference_in_changes_between_members_as_percent_of_their_mean_size": 40.0}, "HISS against HSE06": {"on_each_member's_sign": {"agree": 2, "disagree": 0}, "on_each_pair's_order": {"agree": 1, "disagree": 0}, "mean_difference": 0.06, "mean_absolute_difference_as_percent_of_the_mean_size": 9.4, "mean_absolute_difference_in_changes_between_members_as_percent_of_their_mean_size": 20.0}, "r²SCAN against HSE06": {"on_each_member's_sign": {"agree": 2, "disagree": 0}, "on_each_pair's_order": {"agree": 1, "disagree": 0}, "mean_difference": -0.045, "mean_absolute_difference_as_percent_of_the_mean_size": 7.0, "mean_absolute_difference_in_changes_between_members_as_percent_of_their_mean_size": 50.0}}}]}